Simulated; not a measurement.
{"formula": "Fe8Sn", "space_group": "I4/mmm", "property": "Bader charges", "method": {"name": "r²SCAN, with Bader's analysis of the density", "program": "our DFT code", "known_error": "In our tests on over 100 crystals, our DFT code's and VASP's mean charges of an element differed by 0.01 e in the median, and by about 0.3 e at most, in perchlorates, where our DFT code's match a calculation with all the electrons."}, "notes": ["A Bader charge is not an oxidation state: in a salt it's usually smaller, and in an alloy it also counts how the atoms share the space.", "Our own script averages the atoms' charges, and gives any maximum of the density on a bond between two like atoms of a non-metal or metalloid to those atoms.", "Electrons between the atoms, as in an electride, count as an atom's unless the density has a maximum there.", "The values leave out spin–orbit coupling.", "The remaining notes are on the crystal's structure and ground state.", "r²SCAN puts the magnetic metals Cr, Fe and Co too low in energy beside many of their compounds, so one that has been made can seem unstable, most of all where that element is among its competing phases. r²SCAN puts grey tin, the reference for Sn, about 0.1 eV per atom too far below white tin, the metal (against the real difference in Mehl et al., arXiv:2010.07168). So a metal's formation energy can be about 0.1 eV too high for each Sn atom, as our fit to measured intermetallics also finds, with a wide scatter. That changes its energy above the hull only where elemental Sn is a competing phase.", "r²SCAN can give a metal moments that are too large, or that the real one lacks, and can choose the wrong order."], "structure": {"cell": {"a": 7.545, "c": 4.09}, "sites": [["Fe", "8h", 0.3298, 0.3298, 0], ["Fe", "8i", 0.3426, 0, 0], ["Sn", "2a", 0, 0, 0]], "relaxed_in": "r²SCAN", "starting_structure": "a calculated one from the Alexandria database"}, "values": {"mean_charges_e": {"Fe": 0.01, "Sn": -0.11}, "mean_basin_volumes_Å3": {"Fe": 12.4, "Sn": 17.4}}, "ground_state": {"method": "r²SCAN", "program": "our DFT code", "energy_above_hull_meV_per_atom": 125, "magnetic_order": "ferromagnetic"}, "run_times": {"this_property": ["Our DFT code, r²SCAN single point with Bader charges (9 atoms, 768 k-points, spin-polarised): 1.7 min on 4 vCPUs (AMD EPYC)."]}}